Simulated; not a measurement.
{"film": "amorphous In–Ga–Zn oxide (In:Ga:Zn = 1:3:2)", "defect": "one added H", "series": "Added H atoms in amorphous In–Ga–Zn oxide (In:Ga:Zn = 1:3:2), from site to site", "method": "Plane-wave PAW DFT in our DFT code, at the one k-point (¼, ¼, ¼) and at the film's own fixed lattice. r²SCAN found the structures, with the middle of a smooth cutoff at 330 eV in the searches and then at 540 eV. HSE06, DD-PBE0 and HISS are single points at those structures, at 510 eV. DD-PBE0 has 1/ε∞ = 0.294 of exact exchange, by the film's calculated ε∞, and HISS is a double range-separated hybrid. An even number of electrons was relaxed without spin, and then tested for a lower magnetic state in r²SCAN, but in the hybrids only at saddles with a narrow gap. \"HSE06, relaxed\" is no single point, but has each structure converged again in HSE06. At each charge DFT relaxed starting structures about the site, and for a full shell that stayed there a learned potential proposed more. The lowest form at the site was taken, which needn't be the lowest in the cell. Where hops were searched, it then settled, step by step, into any lower minimum that it reaches with its electrons kept, either over less than 0.2 eV or, if that minimum is no hop away, by a way no higher than its lowest hop. Values are for the settled form unless they say otherwise. H was searched throughout one sphere, of radius 3.5 Å about an O, so its forms lie at different places. At +1 it's a hydroxyl. At −1 it was searched as H⁻ on metal, and separately as a hydroxyl beside two electrons that metals trap within 4.2 Å of the H, and a level takes the lower of those in each method unless it says otherwise. That second search mostly began by drawing two metals together as the O between them made way. It had no learned potential, hops or settling, so how fast its form arises is unknown, and charge 0 wasn't started from it. A formation energy has the Fermi level at the conduction edge, counts O from ½O₂ and H from ½H₂ at rest, and has Kumagai and Oba's correction for a charge's images. A level (q/q′) is the Fermi level at which those charges tie. Levels are counted from the same method's conduction edge in the perfect cell, with its atoms at rest, so a negative one is in the gap and a positive one in the band. That edge is at Γ, from a 2×2×2 mesh. Electrons that spread over more than a quarter of the atoms are the band's, and give no value. Atoms' shares and charges, lengths and harmonic wavenumbers are r²SCAN's. A free energy adds the ideal gas and three modes for each atom that comes or goes, and no other change in the film's vibrations or edges. To see whether the glass itself had relaxed, each full shell's form was undone, with any missing O put back in the best of up to 25 holes. A form one hop away wasn't, and may include such a gain. It's the end of one of the lowest few hops, and others may end lower. In, Ga and Zn count as bonded to O within 2.65, 2.35 and 2.5 Å, and to H within 2.45, 2.2 and 2.25. A bond to O is broken or made if it passes that by 0.15 Å on both sides. Coordinates are in Å from the O, the vacant site, the H or the middle of two H.", "film's_making": "The film is modelled by 8 cubic, periodic and stoichiometric cells of 168 atoms, with no surface and no hydrogen of their own. A learned potential cooled each from a melt, at 10 K/ps from 1,900 to 700 K, at no pressure. r²SCAN relaxed the cells to zero pressure, though a cube keeps a shear stress of about 1 GPa, and aged them: it put a vacancy (neutral, and +2) or a proton at each O, or a hydride beside each metal atom, relaxed, undid that and relaxed again, and kept any form that was over 0.04 eV lower with no O–O or metal–metal bond. A wider search can still find lower ones. A sputtered or ALD film isn't made so, and its structure may differ.", "known_errors": "At 34 sites r²SCAN's search was repeated with twice the effort and another seed. Of their 60 forms, 49 kept their energy within 0.05 eV. Seven came out lower, by up to 0.4 eV (about 30% of r²SCAN's gap), and four higher, by up to 0.75. Forms in five compositions were relaxed again in cells eight times as large, in r²SCAN at the lower cutoff and with no new search. Some bare vacancies then gave their electrons to the band, and fell by 0.4 to 1.5 eV (30% of r²SCAN's gap or more), so the small cell can hold forms that a film wouldn't. They were all three neutral ones whose filled level lay within 0.3 eV of the conduction edge, three of 13 from there to 0.7, and seven of nine at +1 within 0.6, but none of 13 deeper forms. With electrons kept at the defect, 39 levels moved by 0.05 eV (root mean square; 4% of that gap), and 81 formation energies by 0.06, but 20 others, in which more than five atoms move over 0.5 Å, by 0.18 (15%). At the same structures, 16 r²SCAN levels differed in VASP by 0.04 eV, and 40 formation energies by 0.07 (root mean squares; 3 and 5% of the gap). From each method's conduction edge, 29 levels lay on average 0.57 eV higher in r²SCAN than in the RPA with G₀W₀'s edge, and 0.40 higher in HSE06 (19 and 14% of G₀W₀'s gap). DD-PBE0's and HISS's differed from the RPA's by 2 and 5% of it (root mean squares), though their gaps are 17% wider. Those tests were made before the hydroxyl was searched at −1. With about twice the starts its energy stayed within 0.05 eV at 17 of 24 sites, fell at six, by up to 0.3 eV (about 25% of r²SCAN's gap), and rose at one, by 0.4. A site then also starts from the whole cell's other minima, which lowered about one in eight, by a median of 0.3 eV and up to 1.2. Others may be missed by as much. In cells eight times as large, 20 forms with two electrons trapped beside one H were relaxed again too. Five of the nine whose filled level lay over r²SCAN's conduction edge or within 0.3 eV of it gave them to the band, but none of 11 deeper ones. With their electrons kept, their levels moved by 0.05 eV (root mean square; 3% of r²SCAN's gap). With the hydroxyl, 13 r²SCAN levels differed in VASP by 0.02 eV (2% of the gap), and 11 lay on average 0.57 eV over the RPA's, HSE06's 0.36 over, DD-PBE0's 0.04 under and HISS's 0.06 over (19, 12, 1 and 2% of G₀W₀'s gap). The correction for images puts its whole charge at the H, which by a model of two point charges lowers its level by about 0.02 eV.", "lab_check": "We found no measured thermodynamic level or formation energy of this defect in an amorphous film, so those and their trends with composition are unchecked. r²SCAN and HSE06 make H a shallow donor in crystalline ZnO, In₂O₃ and β-Ga₂O₃, as H or muonium is observed to be, while DD-PBE0 and HISS put its (+1/−1) level 0.3 eV under β-Ga₂O₃'s conduction edge. In dense amorphous InGaZnO₄ each method makes the lowest H⁺ stabler than the lowest H⁻ up to the conduction edge, in all eight cells, and in HSE06 no neutral atom was stable at any of 58 sites, as measured carriers and muons imply. A hydroxyl beside two trapped electrons, which was searched after that check, is stabler than the cell's lowest H⁺ at the edge in one of them in DD-PBE0 and HISS, and in none in r²SCAN or HSE06. With no bar set, H⁻'s filled level there (at the 50 or so sites where it stood out from the valence band) was on average 27% shallower in HSE06 than a measured state that grows with H but may be OH's, and 3 to 6% deeper in HISS and DD-PBE0. Five of hydrogen's harmonic wavenumbers in crystalline ZnO and In₂O₃ were 5.3% from measured ones in r²SCAN (root mean square, with the stretches' anharmonicity taken out), which just misses our bar of 5%. HSE06's gap of amorphous InGaZnO₄ is 21% under measured ones, and DD-PBE0's and HISS's are 8 to 9% over.", "cell": {"atoms": "In12 Ga36 Zn24 O96", "side_Å": 12.78, "film's_density_g/cm³": 5.48}, "site": "cell 3, site 142, an O that was chosen at random, apart from its cell's others", "cell's_gap_eV": {"r²SCAN": 1.78, "HSE06": 2.94, "DD-PBE0": 4.08, "HISS": 3.87, "HSE06, relaxed": 3.0}, "calculated_static_permittivity_in_the_correction": 11.3, "charges": [{"charge": "+1", "starting_structures": "59, of which 12 went to another place or bonding", "hydrogen_is": "a hydroxyl", "hydrogen": [{"nearest_O_Å": 0.97, "next_O_Å": 2.67, "between_those_O_Å": 2.78, "nearest_O's_metals": "Ga at 1.99 Å (5 O), Ga at 2.00 Å (4 O), In at 2.44 Å (6 O)", "Bader_charge_e": 0.59}], "from_the_chosen_site_Å": 3.16, "film's_change": {"furthest_move": "Zn by 0.56 Å", "move_over_0.5_Å": "1 Zn", "bonds_broken": "1 Ga–O", "bonds_made": "2 Zn–O"}, "atoms_within_3.5_Å_xyz": "H 0.00 0.00 0.00; O -0.69 0.30 0.61; Ga -0.15 2.13 1.23; Ga -1.12 -0.83 2.19; O 0.16 -2.16 1.55; O 1.27 0.75 -2.24; O -0.75 2.75 -0.38; In -2.38 1.45 -0.73; O 1.40 1.66 2.01; O -1.74 0.42 -2.47; In -0.25 -3.00 -1.31; O 1.76 -2.79 -0.73; O 0.33 -1.72 -3.01; O -2.63 0.38 2.27", "H's_wavenumbers_cm⁻¹": [3691, 891, 721], "formation_energy_eV": {"r²SCAN": -0.41, "HSE06": -0.13, "DD-PBE0": 0.35, "HISS": 0.27, "HSE06, relaxed": -0.08}, "of_which_the_images'_correction_in_r²SCAN_eV": 0.12, "to_add_for_a_free_energy_eV": {"for its H, against 0.05 bar of H₂": {"100 °C": 0.44, "250 °C": 0.57}}}, {"charge": "0", "searched_without": "any start from the hydroxyl beside trapped electrons, which with one electron may be a form too, and the lowest", "starting_structures": "2, of which 1 trapped their charge elsewhere in the film and 1 gave electrons to the conduction band", "no_form": "r²SCAN found none here, and the hybrids weren't tried."}, {"charge": "−1", "searched_as": "H⁻ on metal", "starting_structures": "45, of which 12 went to another place or bonding and 4 gave electrons to the conduction band", "hydrogen_is": "H on metal", "hydrogen": [{"nearest_O_Å": 2.307, "its_metals": "In at 1.73 Å (3 O), Zn at 1.91 Å (4 O)", "Bader_charge_e": -0.39}], "from_the_chosen_site_Å": 2.94, "film's_change": {"furthest_move": "O by 1.59 Å", "move_over_0.5_Å": "1 O", "bonds_broken": "1 In–O", "bonds_made": "3 Ga–O"}, "atoms_within_3.5_Å_xyz": "H 0.00 0.00 0.00; In -1.34 -0.42 -1.00; Zn 0.98 0.85 1.41; Ga 1.01 -2.04 0.05; O 1.09 -1.14 1.69; O 1.33 -1.41 -1.73; O 0.36 2.52 0.53; O 0.54 1.44 -2.34; Ga -0.31 2.60 -1.14; O -1.95 1.69 -1.28; O -0.63 -2.85 -0.11; O -2.89 -0.95 0.25; O 2.96 0.43 1.00; O -1.66 1.40 2.36; In 2.44 0.40 -2.13", "H's_wavenumbers_cm⁻¹": [1815, 751, 580], "highest_filled_Kohn–Sham_level_with_over_8%_on_H,_where_near_or_over_the_valence_edge_eV": {"HSE06": -2.58, "DD-PBE0": -3.69, "HISS": -3.42}, "formation_energy_eV": {"r²SCAN": 1.15, "HSE06": 1.01, "DD-PBE0": 0.57, "HISS": 0.81, "HSE06, relaxed": 0.97}, "of_which_the_images'_correction_in_r²SCAN_eV": 0.11, "a_lower_form_one_hop_away": {"hop": "from H on metal to a hydroxyl", "barrier_in_r²SCAN_eV": 0.82, "formation_energy_eV": {"r²SCAN": 0.34, "HSE06": 0.09, "DD-PBE0": -0.35, "HISS": -0.1, "HSE06, relaxed": 0.05}}, "to_add_for_a_free_energy_eV": {"for its H, against 0.05 bar of H₂": {"100 °C": 0.31, "250 °C": 0.43}}}, {"charge": "−1", "searched_as": "a hydroxyl beside two trapped electrons", "starting_structures": "101, of which 25 went to another place or bonding, 31 gave electrons to the conduction band and 3 trapped their charge elsewhere in the film", "hydrogen_is": "a hydroxyl", "hydrogen": [{"nearest_O_Å": 0.984, "next_O_Å": 1.89, "between_those_O_Å": 2.85, "nearest_O's_metals": "Zn at 2.01 Å (4 O), Ga at 2.03 Å (4 O)", "Bader_charge_e": 0.61}], "trapped_electrons": {"of_the_highest_filled_level": "In with 3 O has 26% (and gains 0.80 e), Ga with 4 O has 11% (and gains 0.29 e)", "closest_of_those_metals": "In–Ga at 2.63 Å, against 2.93 in the perfect film"}, "from_the_chosen_site_Å": 3.35, "film's_change": {"furthest_move": "O by 1.55 Å", "move_over_0.5_Å": "1 O and 1 Zn", "bonds_broken": "1 In–O and 1 Zn–O", "bonds_made": "1 Ga–O and 1 Zn–O"}, "atoms_within_3.5_Å_xyz": "H 0.00 0.00 0.00; O 0.85 0.18 -0.46; O -1.54 0.20 1.08; Zn 1.12 2.12 -0.88; Ga 0.96 -0.59 -2.33; Ga -0.99 1.90 1.68; O -1.46 2.61 0.05; O -0.36 -1.87 -2.32; O -0.65 -2.35 1.87; O 0.59 1.64 2.55; In -3.07 1.20 -0.22; In -1.04 -3.07 -0.66; Ga -1.93 -0.91 2.55; O -2.61 0.30 -2.07; In 1.53 -2.39 1.77; Ga 3.36 -0.14 -0.44; O 1.03 -3.23 -0.17", "H's_wavenumbers_cm⁻¹": [3367, 1003, 827], "trapped_electrons'_Kohn–Sham_level_eV": {"r²SCAN": -0.56, "HSE06": -1.22, "DD-PBE0": -2.21, "HISS": -1.77, "HSE06, relaxed": -1.27}, "formation_energy_eV": {"r²SCAN": 0.34, "HSE06": 0.09, "DD-PBE0": -0.35, "HISS": -0.11, "HSE06, relaxed": 0.05}, "of_which_the_images'_correction_in_r²SCAN_eV": 0.09, "to_add_for_a_free_energy_eV": {"for its H, against 0.05 bar of H₂": {"100 °C": 0.44}}, "relaxed_at_+1,_in_r²SCAN_at_the_lower_cutoff": {"over_the_form_given_at_+1_eV": 0.21, "film's_furthest_atom_from_its_first_place_Å": 0.3}}], "level_(+1/−1)_from_the_conduction_edge_eV": {"r²SCAN": 0.37, "HSE06": 0.11, "DD-PBE0": -0.35, "HISS": -0.19, "HSE06, relaxed": 0.07}, "that_level_with_each_form_at_−1_eV": {"searched as H⁻ on metal": {"r²SCAN": 0.78, "HSE06": 0.57, "DD-PBE0": 0.11, "HISS": 0.27, "HSE06, relaxed": 0.52}, "searched as a hydroxyl beside two trapped electrons": {"r²SCAN": 0.37, "HSE06": 0.11, "DD-PBE0": -0.35, "HISS": -0.19, "HSE06, relaxed": 0.07}}, "that_level_with_the_lower_forms_one_hop_away_eV": {"r²SCAN": 0.37, "HSE06": 0.11, "DD-PBE0": -0.35, "HISS": -0.19, "HSE06, relaxed": 0.07}, "stable_charge_at_the_conduction_edge,_before_any_hop": {"r²SCAN": "+1", "HSE06": "+1", "DD-PBE0": "−1", "HISS": "−1", "HSE06, relaxed": "+1"}, "those_methods_agree_on_it": false, "repeats": [{"method": "Exact exchange with RPA correlation in our DFT code, on r²SCAN's orbitals, with a screening cutoff of 200 eV and at the same k-point and structures. The program warns of so coarse a mesh, but in one InGaZnO₄ cell a 2×2×2 one moved a level and two barriers by under 0.01 eV (about 1% of a barrier). The gap and the edge are G₀W₀'s, on r²SCAN, with a 2×2×2 mesh and a screening cutoff of 100 eV, and the images' correction is r²SCAN's.", "cell's_gap_eV": 3.49, "level_(+1/−1)_with_the_first_form_at_−1,_from_the_conduction_edge_eV": 0.12}], "note_on_the_runs": "A run of rough relaxations has up to four, with the time of all and the steps of the longest.", "run_times": ["rough r²SCAN relaxations of a search, in our DFT code, 33 runs (168 to 169 atoms): 55 to 617 s each on 8 vCPUs (AMD EPYC, Intel Xeon).", "relaxations with a learned potential, and not DFT, 2 runs (169 atoms): 4 to 7 s each on one shared H100.", "r²SCAN relaxation and single point, in our DFT code, 6 runs (168 to 169 atoms): 210 to 307 s each on 8 vCPUs (AMD EPYC, Intel Xeon).", "single points in HSE06, DD-PBE0, HISS, with the search for lower states, in our DFT code, 3 runs (168 to 169 atoms): 39 to 51 s each on one H200.", "HSE06 relaxation and single point, in our DFT code, 3 runs (168 to 169 atoms): 19 to 25 s each on one H200.", "r²SCAN force constants by finite differences, in our DFT code, 3 runs (169 atoms): 260 to 518 s each on 8 vCPUs (AMD EPYC).", "the molecule H₂ in each method, in our DFT code (2 atoms): 68 s on one H200.", "rough r²SCAN relaxations of a search, in our DFT code, 28 runs (168 to 169 atoms): 93 to 1,995 s each on 4 vCPUs (AMD EPYC, Intel Xeon).", "single points in HSE06, DD-PBE0, HISS, with the search for lower states, in our DFT code (169 atoms): 44 s on one H100.", "HSE06 relaxation and single point, in our DFT code (169 atoms): 25 s on one H100.", "single point with r²SCAN, then GW, in our DFT code (168 atoms): 33 s on one H200.", "single point with r²SCAN, then the RPA, in our DFT code, 2 runs (169 atoms): 83 to 86 s each on one H200.", "single points in r²SCAN, HSE06, DD-PBE0, HISS, with the search for lower states, in our DFT code (168 atoms): 130 s on one H200.", "single points in HSE06, with the search for lower states, in our DFT code (168 atoms): 36 s on one H200."]}